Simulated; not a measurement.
{"formula": "Ba4SbPO", "space_group": "I4mm", "property": "refractive index and optical absorption", "method": {"name": "r²SCAN+rVV10 by independent particles, moved to HSE06's gap, without excitons, local fields, phonons or spin–orbit coupling", "program": "dft", "known_error": "In our tests on 54 crystals with direct gaps over 1.2 eV, it missed the refractive index measured below the gap by 3% on average, while Abbe numbers were about a quarter too high, and absorption near the edge was often only half the measured."}, "notes": ["If p, d or f levels of Sb form a band edge, spin–orbit coupling mixes them, which can shrink the spread between polarisations.", "The onsets share the error of HSE06's gap. In our tests on 150 semiconductors to which it gave 1 to 4 eV, HSE06 missed the measured gap by 0.3 eV on average, and was up to about 1 eV too narrow in ionic ones.", "Coordinates of k are in the reciprocal axes of the conventional cell.", "The remaining notes are on the crystal's structure and ground state.", "Without spin–orbit coupling, a narrow gap in r²SCAN+rVV10 of a compound of Sb, Te, Hg or Tl can be too wide as well as too narrow.", "With spin–orbit coupling a gap in r²SCAN+rVV10 is usually too narrow, so it needn't be nearer the real one than the gap without."], "caution": "Some of these results are doubtful; see the notes after them.", "structure": {"cell": {"a": 5.131, "c": 18.069}, "sites": [["Ba", "2a", 0, 0, 0], ["Ba", "2a", 0, 0, 0.3591], ["Ba", "4b", 0, 0.5, 0.1623], ["Sb", "2a", 0, 0, 0.8057], ["P", "2a", 0, 0, 0.536], ["O", "2a", 0, 0, 0.1414]], "relaxed_in": "r²SCAN+rVV10", "starting_structure": "a calculated one from the Alexandria database"}, "values": {"refractive_index_at_long_wavelengths": 2.75, "electronic_permittivity": 7.54, "refractive_index_at_589_nm": 3.18, "refractive_index_at_589_nm_by_polarisation": {"across c": 3.06, "along c": 3.43}, "birefringence_at_long_wavelengths": 0.024, "birefringence_at_589_nm": 0.374, "abbe_number": null, "onset_of_direct_absorption_at_1_per_μm_eV": 1.23, "onset_above_band_gap_eV": 0.03, "onset_of_direct_absorption_at_10_per_μm_eV": 2.24, "direct_absorption_at_589_nm_per_μm": 7.6, "efficiency_of_an_ideal_solar_cell_0.5_μm_thick_by_direct_absorption_percent": 31.6}, "ground_state": {"method": "r²SCAN+rVV10", "program": "dft", "energy_above_hull_meV_per_atom": 2, "magnetic_order": "none"}, "notes_on_the_results": {"notes": ["Every transition is moved up by 0.30 eV, which makes the least direct gap 1.21 eV, as in HSE06. That is also its band gap.", "The transition across r²SCAN+rVV10's least direct gap, at the zone-boundary point k = (0, 0, 1), is allowed: its Kane energy 2|p|²/m is 2.39 eV, as a mean over polarisations (3.6 across c and 0.00 along c). That is summed over the 2 transitions within about 0.03 eV of the lowest.", "Some polarisation reaches 1 per μm at 1.22 eV, and at 1.85 eV all of them do, a spread of 0.63 eV. By axis, it is first reached at 1.22 eV across c and 1.85 eV along c.", "Up to 8 eV, the mean ε₂, smoothed, has peaks of 10 at 3.1 eV and 8.9 at 3.7 eV.", "Light of 589 nm lies above the direct gap, so the index there is the real part of a complex one, which we haven't tested and which can change fast with the wavelength. The mean index rises by 0.2762 from 656 to 486 nm, for an Abbe number of 7.9, which doesn't count, since the crystal absorbs at or near those wavelengths.", "Sunlight (AM1.5G) offers 39.6 mA/cm² above the band gap of 1.21 eV, of which a film 500 nm thick on a mirror, with no reflection at its front, absorbs 37.6. With only the radiative loss of a perfect absorber with that gap, a film's efficiency would be 31.6%.", "Spin–orbit coupling, which is left out, narrows the least direct gap by 0.14 eV, and may move the onsets by as much."]}, "run_times": {"this_property": ["HSE06 single point with band energies (7 atoms, 64 k-points, bands at 1 k-point): 22 s on 16 vCPUs (AMD EPYC).", "r²SCAN+rVV10 single point with independent-particle optics, 2 runs (7 atoms, 147 k-points): 36 s (1 k-point for the optics, 33 empty bands) and 3.5 min (62 empty bands) on 4 vCPUs (AMD EPYC).", "Together these used 22 vCPU-minutes."]}}